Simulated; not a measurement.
{"formula": "V2O5", "space_group": "Pmmn", "property": "electronic permittivity and Born charges", "method": {"name": "HSE06 perturbation theory, with the ions held, on the structure from r²SCAN+rVV10", "program": "dft", "known_error": "In our tests of HSE06 on 19 crystals without moments, the electronic permittivity was typically 2% from the measured one, and at worst 35% too low."}, "notes": ["The indices and the reflectance, at normal incidence, hold well below the gap and above the vibrations, and the polarisability is by Clausius and Mossotti's relation. A single permittivity is a mean over directions, and the single index and the reflectance follow from the mean electronic permittivity. The principal indices are listed lowest first, and the birefringence is their spread.", "Tensors have x along a and y in the plane of a and b, and a Born tensor is that of the atom at its site's listed position, with a row for each direction of the field. An element's sites are numbered in the structure's order.", "The structure's stability wasn't tested in HSE06.", "The remaining notes are on the crystal's structure and ground state.", "A real form can lie above another if it is made at high pressure or temperature. DFT can also misrank two forms, as r²SCAN puts rutile above anatase, and hcp Co above bcc.", "In our tests on thirteen oxides of pentavalent V, the gap in r²SCAN was from 13% narrower than the measured one to 30% wider, and more often wider."], "caution": "The crystal's structure or ground state is in some doubt; see the notes after the results.", "structure": {"origin_choice": 2, "cell": {"a": 3.535, "b": 11.564, "c": 4.222}, "sites": [["V", "4e", 0.25, 0.1018, 0.1119], ["O", "2a", 0.25, 0.25, 1.0065], ["O", "4e", 0.25, 0.1032, 0.4853], ["O", "4e", 0.25, 0.5687, 0.9962]], "relaxed_in": "r²SCAN+rVV10", "starting_structure": "a calculated one from the Materials Project"}, "values": {"electronic_permittivity": 4.71, "refractive_index": 2.17, "principal_refractive_indices": [1.923, 2.231, 2.335], "birefringence": 0.411, "reflectance_below_the_gap": 0.136, "electronic_polarisability_Å3_per_formula_unit": 11.4, "electronic_permittivity_tensor": [[4.98, 0, 0], [0, 5.45, 0], [0, 0, 3.7]], "born_charges_e": [{"site": "V", "mean": 5.57, "tensor": [[6.17, 0, 0], [0, 6.74, -0.61], [0, -0.1, 3.79]]}, {"site": "O1", "mean": -2.97, "tensor": [[-0.97, 0, 0], [0, -7.17, 0], [0, 0, -0.79]]}, {"site": "O2", "mean": -1.23, "tensor": [[-0.59, 0, 0], [0, -0.6, 0.28], [0, 0.1, -2.5]]}, {"site": "O3", "mean": -2.85, "tensor": [[-5.1, 0, 0], [0, -2.56, 0.64], [0, 0.32, -0.89]]}]}, "measured": ["Measured: electronic permittivity 4.", "Measured: refractive index 2.42."], "ground_state": {"method": "r²SCAN+rVV10", "program": "dft", "energy_above_hull_meV_per_atom": 13, "magnetic_order": "none"}, "notes_on_the_results": {"notes": ["The remaining notes are on the crystal's structure and ground state.", "The crystal's relaxation moved far from the starting structure.", "The crystal lies 13 meV per atom above another structure of this formula, one from our own calculations in space group P4/n."]}, "run_times": {"this_property": ["HSE06 single point (14 atoms, 24 k-points): 18 s on 16 vCPUs (AMD EPYC).", "HSE06 DFPT permittivity and Born charges with their ground state (14 atoms, 24 k-points): 5.4 min on 16 vCPUs (Intel Xeon).", "Together these used 91 vCPU-minutes."]}}